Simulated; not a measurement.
{"formula": "Sr2MgZn7", "space_group": "P-4m2", "property": "Bader charges", "method": {"name": "r²SCAN, with Bader's analysis of the density", "program": "our DFT code", "known_error": "In our tests on over 100 crystals, our DFT code's and VASP's mean charges of an element differed by 0.01 e in the median, and by about 0.3 e at most, in perchlorates, where our DFT code's match a calculation with all the electrons."}, "notes": ["Sites are numbered by element in the order of the structure's list, and are given only where an element's atoms differ by 0.05 e or more.", "A Bader charge is not an oxidation state: in a salt it's usually smaller, and in an alloy it also counts how the atoms share the space.", "Our own script averages the atoms' charges, and gives any maximum of the density on a bond between two like atoms of a non-metal or metalloid to those atoms.", "Electrons between the atoms, as in an electride, count as an atom's unless the density has a maximum there."], "structure": {"cell": {"a": 4.341, "c": 11.098}, "sites": [["Sr", "2g", 0, 0.5, 0.2626], ["Mg", "1a", 0, 0, 0], ["Zn", "1b", 0.5, 0.5, 0], ["Zn", "1c", 0.5, 0.5, 0.5], ["Zn", "1d", 0, 0, 0.5], ["Zn", "2g", 0, 0.5, 0.6224], ["Zn", "2g", 0, 0.5, 0.8538]], "relaxed_in": "r²SCAN", "starting_structure": "a calculated one from the Alexandria database"}, "values": {"mean_charges_e": {"Sr": 1.36, "Mg": 1.35, "Zn": -0.58}, "charges_of_unlike_sites_e": {"Zn1": -0.6, "Zn2": -0.26, "Zn3": -0.25, "Zn4": -0.45, "Zn5": -1.03}, "mean_basin_volumes_Å3": {"Sr": 19.7, "Mg": 8.8, "Zn": 23.0}}, "ground_state": {"method": "r²SCAN", "program": "our DFT code", "energy_above_hull_meV_per_atom": 21, "magnetic_order": "none"}, "run_times": {"this_property": ["Our DFT code, r²SCAN single point with Bader charges (10 atoms, 384 k-points): 35 s on 4 vCPUs (AMD EPYC)."]}}